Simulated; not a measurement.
{"formula": "Mg2GeO4", "space_group": "Imma", "property": "relaxed structure and formation energy", "method": {"name": "r²SCAN", "program": "dft", "known_error": "On oxides and halides in our tests, it missed measured formation enthalpies by 0.07 eV per atom and volumes by 1% on average. Its competing phases and elements may have used one too. Put on one zero, their energies agreed within 0.13 meV per atom in nine of ten, but about one magnetic run in fifty ended in another state."}, "notes": ["A learned potential took the relaxation's first steps, and DFT finished it. No distortion of lower symmetry was looked for, except any that an order of spins or orbitals brings, so the crystal may be unstable against one.", "The hull is built from a list of measured and predicted phases of these elements, in the same method. Most of those were relaxed by a learned potential and then loosely by DFT, which in a few left the potential's cell as it was.", "A label such as Mg1 counts that element's sites, in the structure's order.", "The formation energy is relative to hcp Mg, diamond Ge and O₂ molecules.", "The gap in r²SCAN is typically 20 to 30% too narrow, by our tests."], "structure": {"cell": {"a": 5.891, "b": 5.871, "c": 8.355}, "sites": [["Mg", "4c", 0.25, 0.25, 0.25], ["Mg", "4e", 0, 0.25, 0.6396], ["Ge", "4a", 0, 0, 0], ["O", "8h", 0, 0.0141, 0.2208], ["O", "8i", 0.2221, 0.25, 0.0007]], "relaxed_in": "r²SCAN", "before_relaxation": {"source": "a guess, made by putting other elements into another crystal's structure, and relaxing or resizing it with learned potentials", "space_group": "Imma", "cell": {"a": 5.887, "b": 5.899, "c": 8.314}, "sites": [["Mg", "4c", 0.25, 0.25, 0.25], ["Mg", "4e", 0, 0.25, 0.6402], ["Ge", "4a", 0, 0, 0], ["O", "8h", 0, 0.0147, 0.2213], ["O", "8i", 0.2216, 0.25, 0.0001]]}}, "values": {"formation_energy_eV_per_atom": -2.516, "energy_above_hull_meV_per_atom": 52, "cohesive_energy_eV_per_atom": 5.18, "band_gap_eV": 3.8, "gap_is_direct": false, "least_direct_gap_eV": 3.97, "density_g_per_cm3": 4.26, "volume_Å3_per_atom": 10.32, "magnetic_order": "none", "dimensions_of_bonding": 3, "is_polar": false, "nearest_neighbours_Å": {"Ge–O": 1.85, "Mg–O": 1.94}, "neighbours": {"Mg1": "6 O (4 at 2.04 and 2 at 2.09 Å) [MgO₆ octahedron, angles 80 to 100°]", "Mg2": "4 O (2 at 1.94 and 2 at 2.01 Å) [MgO₄ tetrahedron]", "Ge": "6 O (2 at 1.85 and 4 at 1.97 Å) [GeO₆ octahedron, angles 83 to 97°]", "O1": "1 Ge at 1.85 Å and 3 Mg (1 at 1.94 and 2 at 2.04 Å)", "O2": "2 Ge at 1.97 Å and 2 Mg at 2.01 and 2.09 Å"}, "shortest_distances_of_other_pairs_Å": {"Ge–Ge": 2.94, "Mg–Mg": 2.95, "Mg–Ge": 2.95}, "lowest_mixture_of_other_formulas": [{"formula": "Mg14Ge5O24", "space_group": "Pbam", "share_of_atoms": 0.682, "formation_energy_eV_per_atom": -2.642, "structure_is_from": "the Materials Project"}, {"formula": "MgGeO3", "space_group": "C2/c", "share_of_atoms": 0.318, "formation_energy_eV_per_atom": -2.351, "structure_is_from": "the Materials Project"}], "energy_above_that_mixture_meV_per_atom": 34}, "measured": ["Measured on Mg2GeO4 (olivine, Pnma): density 4.029 g/cm³ (single crystal, 298 K).", "Measured on Mg2GeO4 (olivine, Pnma): density 4.018 g/cm³ (298 K).", "Measured on Mg2GeO4 (spinel, Fd-3m): optical gap 5.1 eV (film, spectroscopic ellipsometry).", "Measured on Mg2GeO4 (Fd-3m): volume 10.01 Å³/atom (diffraction)."], "notes_on_the_results": {"notes": ["Through its 6 O, Mg1 shares edges with 2 Mg and 4 Ge, and corners with 6 Mg (Mg–O–Mg 118 to 121°). Through its 4 O, Mg2 shares corners with 6 Mg (Mg–O–Mg 118 to 121°) and 6 Ge. Through its 6 O, Ge shares edges with 4 Mg and 2 Ge, and corners with 6 Mg.", "The crystal lies 52 meV per atom above another structure of this formula, a measured one (COD 9010486) in space group Fd-3m. That structure has a formation energy of −2.568 eV per atom and 10.0 Å³ per atom, and is listed with 14 atoms in its primitive cell. On its own mesh of k-points, that structure's gap is 4.1 eV in r²SCAN.", "The relaxed crystal is itself among the listed phases, one built by analogy with a form of Mg₂SnO₄.", "No moments survive from a start with parallel spins.", "The band gap is indirect, from a point near k = (0, 0, 0.48) to Γ. The least direct gap lies at Γ. Here k is in the reciprocal axes of the conventional cell."]}, "run_times": {"relaxation_and_ground_state": ["The learned potential PET-MAD, first guess at the structure, which DFT may not use (14 atoms): 7 s on 4 vCPUs (AMD EPYC).", "r²SCAN single point, 2 runs (14 atoms): 11 s (72 k-points, spin-polarised) and 13 s (300 k-points) on 4 vCPUs (AMD EPYC).", "r²SCAN relaxation (14 atoms, 72 k-points, 6 steps): 9 s on 4 vCPUs (AMD EPYC).", "r²SCAN single point with band energies, 2 runs (14 atoms, 72 k-points): 9 s (bands at 12 k-points) and 17 s (bands at 93 k-points) on 4 vCPUs (AMD EPYC).", "Together these used 4.4 vCPU-minutes."]}}